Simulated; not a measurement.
{"formula": "K4NaAuP2", "space_group": "P6_3/mmc", "property": "relaxed structure and formation energy", "method": {"name": "r²SCAN+rVV10", "program": "dft"}, "notes": ["A learned potential took the relaxation's first steps, and DFT finished it. No distortion of lower symmetry was looked for, except any that an order of spins or orbitals brings, so the crystal may be unstable against one.", "The values with spin–orbit coupling rest on a further run, with no atom moved. All the others leave it out.", "The hull is built from a list of measured and predicted phases of these elements, in the same method. Most of those were relaxed by a learned potential and then loosely by DFT, which in a few left the potential's cell as it was.", "In our tests the cohesive energies of 22 transition metals missed by 0.4 eV per atom on average, and a compound carries its elements' errors in proportion.", "A label such as K1 counts that element's sites, in the structure's order.", "The formation energy is relative to bcc K, bcc Na, fcc Au and black P (measured enthalpies usually start from red P or else from white P, which lies higher).", "Our list of phases has no other structure of this formula, so none was compared."], "caution": "Some of these results are doubtful; see the notes after them.", "values": {"formation_energy_eV_per_atom": -0.454, "energy_above_hull_meV_per_atom": 46, "cohesive_energy_eV_per_atom": 2.42, "band_gap_eV": 0.86, "gap_is_direct": false, "least_direct_gap_eV": 0.93, "density_g_per_cm3": 3.01, "volume_Å3_per_atom": 30.22, "magnetic_order": "none", "formation_energy_with_spin_orbit_eV_per_atom": -0.456, "band_gap_with_spin_orbit_eV": 0.86, "least_direct_gap_with_spin_orbit_eV": 0.88, "dimensions_of_bonding": 3, "is_polar": false, "nearest_neighbours_Å": {"Au–P": 2.37, "Na–Au": 3.16, "K–P": 3.21}, "neighbours": {"K1": "3 P at 3.21 Å, 3 Au at 3.65 Å, 3 Na at 3.65 Å and 4 K (1 at 3.66 and 3 at 3.68 Å)", "K2": "4 P (1 at 3.22 and 3 at 3.43 Å), 6 K at 3.68 Å and 1 Na at 3.71 Å [KP₄ tetrahedron, angles 106 to 113°]", "Na": "3 Au at 3.16 Å and 8 K (6 at 3.65 and 2 at 3.71 Å)", "Au": "2 P at 2.37 Å (180° apart) and 3 Na at 3.16 Å", "P": "1 Au at 2.37 Å and 7 K (3 at 3.21, 1 at 3.22 and 3 at 3.43 Å) [PAuK₇ cube]"}, "lowest_mixture_of_other_formulas": [{"formula": "K5AuP2", "space_group": "P6_3/mmc", "share_of_atoms": 0.667, "formation_energy_eV_per_atom": -0.489, "structure_is_from": "the Materials Project"}, {"formula": "Na3P", "space_group": "P6_3/mmc", "share_of_atoms": 0.167, "formation_energy_eV_per_atom": -0.464, "structure_is_from": "the Materials Project"}, {"formula": "K2AuP", "space_group": "Cmcm", "share_of_atoms": 0.167, "formation_energy_eV_per_atom": -0.578, "structure_is_from": "the Materials Project"}], "energy_above_that_mixture_meV_per_atom": 46}, "structure": {"cell": {"a": 5.475, "c": 18.625}, "sites": [["K", "4e", 0, 0, 0.1517], ["K", "4f", "1/3", "2/3", 0.0506], ["Na", "2c", "1/3", "2/3", 0.25], ["Au", "2d", "1/3", "2/3", 0.75], ["P", "4f", "1/3", "2/3", 0.6226]], "relaxed_in": "r²SCAN+rVV10", "before_relaxation": {"source": "a calculated one, made by putting other elements into a structure from the Materials Project or the Crystallography Open Database and relaxing it with the learned potential PET-OMat", "space_group": "P6_3/mmc", "cell": {"a": 5.576, "c": 18.771}, "sites": [["K", "4e", 0, 0, 0.1494], ["K", "4f", "1/3", "2/3", 0.051], ["Na", "2c", "1/3", "2/3", 0.25], ["Au", "2d", "1/3", "2/3", 0.75], ["P", "4f", "1/3", "2/3", 0.6225]]}}, "notes_on_the_results": {"notes": ["No moments survive from a start with parallel spins.", "The band gap is indirect, from M to Γ. The least direct gap lies at Γ.", "At its size, the gap in r²SCAN+rVV10 is typically 20 to 40% too narrow, by our tests, and can be under half the real one."], "on_the_method": {"known_error": "On compounds with a large volume per atom in our tests, it missed measured formation enthalpies by 0.06 eV per atom and volumes by 1.7% on average. Its competing phases and elements may have used any of our builds. Put on one zero, their energies agreed within 0.13 meV per atom in nine of ten, but about one magnetic run in fifty ended in another state."}}, "run_times": {"relaxation_and_ground_state": ["The learned potential PET-MAD, first guess at the structure, which DFT may not use (16 atoms): 14 s on 4 vCPUs (AMD EPYC).", "r²SCAN+rVV10 single point, 4 runs (16 atoms): from 14 s (50 k-points) to 24 s (32 k-points, spin-polarised) on 4 vCPUs (Intel Xeon), summing to 75 s.", "r²SCAN+rVV10 relaxation (16 atoms, 54 k-points, 5 steps): 17 s on 16 vCPUs (Intel Xeon).", "r²SCAN+rVV10 single point with band energies (16 atoms, 72 k-points, bands at 47 k-points): 14 s on 16 vCPUs (Intel Xeon).", "r²SCAN+rVV10 single point with band energies (16 atoms, 72 k-points, bands at 8 k-points): 18 s on 4 vCPUs (Intel Xeon).", "r²SCAN+rVV10+SOC single point with band energies (16 atoms, 50 k-points, bands at 9 k-points): 22 s on 16 vCPUs (Intel Xeon).", "Together these used 21 vCPU-minutes."]}}